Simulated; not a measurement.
{"title": "On β-ZrF₄(100), SiBr₄ hands one Br to one Zr atom, and leaves with one of the surface's halogen atoms", "sort": "barrier of a ligand exchange", "process": "A model of a step in thermal atomic layer etching. Materials and reagents are varied systematically, so this pair needn't be a known or workable etch.", "equation": "F* + SiBr₄ → Br* + SiFBr₃", "notation": "A star marks what is bound to the surface. Each gas is the one written molecule, though some would condense or form dimers, as those of Al and Ga do strongly.", "surface": "β-ZrF₄(100). The reacting atom is one of the top Zr atoms, chosen for its low coordination. It starts with 6 F as neighbours, of which 1 F is terminal. Only paths that hand the ligand to that atom were searched.", "series": [{"series": "On fluorides and fluorinated surfaces, SiBr₄ hands one Br to a metal atom, and leaves with one of the surface's halogen atoms", "what_changes": "the surface", "here": "β-ZrF₄(100)"}, {"series": "On surfaces of ZrF₄, SiBr₄ hands one Br to a metal atom, and leaves with one of the surface's halogen atoms", "what_changes": "the face or the site", "here": "β-ZrF₄(100)"}, {"series": "On β-ZrF₄(100), a reagent hands one Br to one Zr atom, and leaves with one of the surface's halogen atoms", "what_changes": "the reagent", "here": "SiBr₄"}, {"series": "On β-ZrF₄(100), SiL₄ hands one L to one Zr atom, and leaves with one of the surface's halogen atoms", "what_changes": "the ligand L", "here": "Br"}], "method": {"slab": "The slab was cut from the crystal, at r²SCAN+rVV10's lattice, as a stoichiometric and nonpolar one whose ending the learned potential PET-MAD chose. Both its sides were relaxed in r²SCAN+rVV10 before its lowest atoms were held. For this record DFT relaxed all but the 54 held atoms of the slab's 160 (Zr₃₂F₁₂₈), in a periodic cell of 12.59 by 12.59 Å at 75° (1.54 nm²) that is 32.5 Å high.", "dft": "Plane-wave PAW DFT, with a cutoff of 570 eV (around which the plane waves fade out), the Γ point alone, Gaussian smearing of 0.02 eV and a dipole correction. Each gas is one molecule in a box, at the same cutoff. Structures were converged on r²SCAN+rVV10's own forces, to 0.03 eV/Å unless a doubt says otherwise, by our optimiser, in which a learned potential only chooses the next point. Each energy is then a single point with a search for lower electronic states, magnetic ones included. The values in HSE06-D3(BJ), rev-vdW-DF2, RPBE and ωB97M-V are such single points on r²SCAN+rVV10's structures, and not those methods' own minima or saddles. RPBE has no dispersion term, so can put a state that dispersion binds, as it does a large adsorbed molecule, far too high.", "search": "Paths were searched with the potential PET-MAD (PET-MAD-S 1.6, learned from r²SCAN without spin), with D3(BJ) added. From 60 choices of reacting atoms it relaxed 219 poses with the bonds half made, tried to climb from 33 of them to saddles, and drove the bonds from 20 other starts, and found 31 paths, repeats included. The choices were of these sorts: Si goes to a terminal F of the same Zr atom; Si goes to a terminal F that isn't bonded to that Zr atom; Si goes to a bridging F of the same Zr atom; Si goes to a bridging F that isn't bonded to that Zr atom. 5 of the lowest paths were then tried in DFT. The record gives one that runs downhill from the gas if there is one, and otherwise the lowest, preferring those without side reactions. Each saddle has a negative curvature in DFT, and was followed down on both sides. A lower path, or another reaction altogether, may exist. Any barrier between the gas and the path's start wasn't searched for in DFT. Where a path's products lie above its saddle, it was ranked mostly by their energy in the potential. The potential also searched for deeper bound states, from about 30 starts in which the ligand had already passed. In r²SCAN+rVV10, none had a rise to the products over 0.1 eV above the path's largest.", "zero_point_terms": "They are harmonic, from the vibrations of 14 atoms at and around the reacting bonds, with all the others held.", "warnings": "The optimiser's points go through the program's interface for dynamics, which can warn of a trajectory's energy whenever the search jumps to an unrelated structure. A real change of electronic state at a given structure shows against its single point, and is then listed as a doubt."}, "known_errors": ["This sort missed our check against the temperatures at which chlorosilanes begin to exchange Cl for F on fluoride powders, which tests only an order. Over 14 cases, the path's highest point over the free reagent in r²SCAN+rVV10 put 16 of 22 like pairs (73%) in the measured order, where the mark was 75% and chance gives 50%. No other reagent or sort of surface was tested. Si(CH₃)₄, which doesn't react, lay above SiCl₄ on 5 of the 5 fluorides that have both values, where the mark was 5 of 6. No single step's measured barrier was found.", "A search with twice the effort and another seed led DFT to a highest saddle or a product over 0.1 eV lower in 8 of 28 repeated cases (by up to 1.19 eV), and to another sort of outcome in 3. On bare oxides alone, it found a lower one in 4 of 7. A finer k-mesh changed 14 cases' energies by 0.003 eV on average (0.4% of their mean size), and by at most 0.01.", "Molecules and crystals passed our check of the changes between like cases, against measured or tabulated enthalpies, which include the vibrations that these energies lack. r²SCAN+rVV10's mean errors, with their shares of the enthalpies' mean size, were 0.17 eV (5%) for 19 sublimations of halides, 0.10 eV (9%) for 13 gaseous dimers and adducts, 0.31 eV (33%) for 9 gas reactions that each exchange two to four F for Cl (half of it from InF₃ alone) and 0.33 eV (35%) for 4 reactions that form gaseous acetylacetonates. In the first two groups its values mostly lie above the enthalpies. On r²SCAN+rVV10's structures the four shares were 4, 8, 50 and 52% in HSE06-D3(BJ); 11, 10, 39 and 46% in rev-vdW-DF2; 43, 42, 41 and 53% in RPBE; 4, 5, 35 and 24% in ωB97M-V.", "Energies are electronic ones, extrapolated to no smearing, with no zero-point, thermal or entropy terms and no spin–orbit coupling. They hold for this slab and coverage, and the slab's size wasn't varied for this case."], "doubts": ["Some of these results are doubtful; see the notes after them."], "reacting_bonds": {"site_and_mechanism": "Si goes to a terminal F that isn't bonded to that Zr atom", "bonds_to_form": ["Br163–Zr25", "Si161–F142"], "bonds_to_break": ["Si161–Br163"], "bonds_free_to_break_or_stay": ["F142–Zr21"]}, "outcome": "One saddle was found on the path.", "values": [{"quantity": "barrier", "definition": "The energy of the saddle less that of the adsorbed complex. The path itself starts 0.13 eV above the latter, and no barrier between those two was calculated.", "eV": {"r²SCAN+rVV10": 0.77, "HSE06-D3(BJ)": 0.84, "rev-vdW-DF2": 0.85, "RPBE": 1.17, "ωB97M-V": 0.81}, "agreement": "The slab's 4 methods with dispersion span 0.08 eV, or 10% of r²SCAN+rVV10's value.", "zero_point_term_to_add_eV": {"r²SCAN+rVV10": 0.0}}, {"quantity": "saddle's energy from the gas", "definition": "The energy of the saddle less that of the reactants apart. It's negative where the saddle lies below the gas's level.", "eV": {"r²SCAN+rVV10": 0.2, "HSE06-D3(BJ)": 0.22, "rev-vdW-DF2": 0.5, "RPBE": 1.88, "ωB97M-V": 0.21}, "agreement": "The slab's 4 methods with dispersion agree on the sign, and span 0.30 eV, or 150% of r²SCAN+rVV10's value. RPBE, without dispersion, has the same sign as r²SCAN+rVV10.", "zero_point_term_to_add_eV": {"r²SCAN+rVV10": 0.02}}, {"quantity": "reverse barrier", "definition": "The energy of the saddle less that of the path's end.", "eV": {"r²SCAN+rVV10": 0.92, "HSE06-D3(BJ)": 0.91, "rev-vdW-DF2": 0.88, "RPBE": 1.16, "ωB97M-V": 0.93}, "agreement": "The slab's 4 methods with dispersion span 0.05 eV, or 5% of r²SCAN+rVV10's value.", "zero_point_term_to_add_eV": {"r²SCAN+rVV10": -0.02}}, {"quantity": "largest rise", "definition": "Each method's own largest rise from one state to a later one, between the reactants and the products, among the states that it calculated. In r²SCAN+rVV10 it's from the adsorbed complex to the saddle.", "eV": {"r²SCAN+rVV10": 0.77, "HSE06-D3(BJ)": 0.84, "rev-vdW-DF2": 0.85, "RPBE": 1.88, "ωB97M-V": 0.81}, "agreement": "The slab's 4 methods with dispersion span 0.08 eV, or 10% of r²SCAN+rVV10's value.", "zero_point_term_to_add_eV": {"r²SCAN+rVV10": 0.0}}, {"quantity": "adsorption energy", "definition": "The energy of the adsorbed complex less that of the reactants apart. It's negative where the gas binds, before it reacts. Only places near the reacting sites were searched.", "eV": {"r²SCAN+rVV10": -0.58, "HSE06-D3(BJ)": -0.61, "rev-vdW-DF2": -0.35, "RPBE": 0.7, "ωB97M-V": -0.59}, "agreement": "The slab's 4 methods with dispersion agree on the sign, and span 0.26 eV, or 45% of r²SCAN+rVV10's value. RPBE, without dispersion, has the opposite sign to r²SCAN+rVV10.", "zero_point_term_to_add_eV": {"r²SCAN+rVV10": 0.02}}, {"quantity": "reaction energy", "definition": "The energy of the products apart less that of the reactants apart. It's negative where the step releases energy. The surface after was relaxed from this path's end, and may not be in its lowest form.", "eV": {"r²SCAN+rVV10": 0.03, "HSE06-D3(BJ)": 0.08, "rev-vdW-DF2": 0.16, "RPBE": 0.36, "ωB97M-V": 0.08}, "agreement": "The slab's 4 methods with dispersion agree on the sign, and span 0.13 eV.", "zero_point_term_to_add_eV": {"r²SCAN+rVV10": 0.02}}, {"quantity": "reaction energy before anything leaves", "definition": "The energy of the path's end less that of the reactants apart.", "eV": {"r²SCAN+rVV10": -0.72, "HSE06-D3(BJ)": -0.69, "rev-vdW-DF2": -0.38, "RPBE": 0.72, "ωB97M-V": -0.72}, "agreement": "The slab's 4 methods with dispersion agree on the sign, and span 0.34 eV, or 47% of r²SCAN+rVV10's value. RPBE, without dispersion, has the opposite sign to r²SCAN+rVV10.", "zero_point_term_to_add_eV": {"r²SCAN+rVV10": 0.04}}, {"quantity": "desorption energy of what leaves", "definition": "The energy of the products apart less that of the path's end. It includes the surface's relaxation afterwards, and no barrier to it was searched for.", "eV": {"r²SCAN+rVV10": 0.75, "HSE06-D3(BJ)": 0.77, "rev-vdW-DF2": 0.54, "RPBE": -0.35, "ωB97M-V": 0.8}, "agreement": "The slab's 4 methods with dispersion agree on the sign, and span 0.26 eV, or 35% of r²SCAN+rVV10's value. RPBE, without dispersion, has the opposite sign to r²SCAN+rVV10.", "zero_point_term_to_add_eV": {"r²SCAN+rVV10": -0.02}}, {"quantity": "reaction energy once the surface has settled", "definition": "The same equation's energy, with the surface after in the lowest form that a separate search found for the ligand on that atom. It was relaxed by DFT, at a cutoff of 570 eV throughout, and no path to it was calculated. This record's doubts don't cover that form.", "eV": {"r²SCAN+rVV10": -0.31, "rev-vdW-DF2": -0.2, "RPBE": -0.04, "HSE06-D3(BJ)": -0.27, "ωB97M-V": -0.26}, "agreement": "The slab's 4 methods with dispersion agree on the sign, and span 0.11 eV, or 35% of r²SCAN+rVV10's value. RPBE, without dispersion, has the same sign as r²SCAN+rVV10."}], "rate_constants": {"about": "log₁₀ of rates in s⁻¹ over one saddle at one site, by harmonic transition-state theory. Each takes its method's energies, and r²SCAN+rVV10's quantum vibrations of the atoms that the zero-point terms cover, with those under 50 cm⁻¹ raised to that. The spread is that of the methods with dispersion. It isn't the whole error, since tunnelling, other paths, anharmonic motion and the other atoms' entropy are left out. None is given where a barrier is too low for the theory, or from a molecule that the method binds by under 3kT. They haven't been checked against measurements, and aren't rates of growth or etching.", "tables": [{"of": "From the gas over the saddle. It's for a free site and an ideal gas at 1 Torr, and holds while adsorbed molecules mostly desorb again. None is given where they would mostly fill the site.", "rates": [{"celsius": 150, "log10_per_second": {"r²SCAN+rVV10": -3.6, "HSE06-D3(BJ)": -3.9, "rev-vdW-DF2": -7.2, "RPBE": -23.6, "ωB97M-V": -3.8}, "spread_in_decades": 3.6}, {"celsius": 250, "log10_per_second": {"r²SCAN+rVV10": -3.0, "HSE06-D3(BJ)": -3.2, "rev-vdW-DF2": -5.9, "RPBE": -19.2, "ωB97M-V": -3.1}, "spread_in_decades": 2.9}, {"celsius": 350, "log10_per_second": {"r²SCAN+rVV10": -2.5, "HSE06-D3(BJ)": -2.7, "rev-vdW-DF2": -5.0, "RPBE": -16.1, "ωB97M-V": -2.7}, "spread_in_decades": 2.5}]}, {"of": "From the adsorbed complex over the saddle. The molecule can desorb instead, so this doesn't rank gases by how readily they react.", "rates": [{"celsius": 150, "log10_per_second": {"r²SCAN+rVV10": 2.7, "HSE06-D3(BJ)": 1.9, "rev-vdW-DF2": 1.7, "RPBE": null, "ωB97M-V": 2.3}, "spread_in_decades": 1.0}, {"celsius": 250, "log10_per_second": {"r²SCAN+rVV10": 4.4, "HSE06-D3(BJ)": 3.8, "rev-vdW-DF2": 3.7, "RPBE": null, "ωB97M-V": 4.1}, "spread_in_decades": 0.7}, {"celsius": 350, "log10_per_second": {"r²SCAN+rVV10": 5.6, "HSE06-D3(BJ)": 5.1, "rev-vdW-DF2": 5.0, "RPBE": null, "ωB97M-V": 5.3}, "spread_in_decades": 0.6}]}, {"of": "Backwards from the path's end over the saddle. The molecule can desorb instead, so this doesn't rank gases by how readily they react.", "rates": [{"celsius": 150, "log10_per_second": {"r²SCAN+rVV10": 1.3, "HSE06-D3(BJ)": 1.4, "rev-vdW-DF2": 1.7, "RPBE": null, "ωB97M-V": 1.1}, "spread_in_decades": 0.6}, {"celsius": 250, "log10_per_second": {"r²SCAN+rVV10": 3.3, "HSE06-D3(BJ)": 3.4, "rev-vdW-DF2": 3.7, "RPBE": null, "ωB97M-V": 3.2}, "spread_in_decades": 0.5}, {"celsius": 350, "log10_per_second": {"r²SCAN+rVV10": 4.7, "HSE06-D3(BJ)": 4.8, "rev-vdW-DF2": 5.0, "RPBE": null, "ωB97M-V": 4.6}, "spread_in_decades": 0.4}]}]}, "states": {"about": "All of these are r²SCAN+rVV10's, unless a key names another method. An atom's number is its place in the cell, and a bonded neighbour is any atom within about 1.3 times the sum of the covalent radii, which at a saddle can be a mere contact. Energies count from the surface before the step, with any arriving gas far away. An imaginary wavenumber is from DFT's curvature along a direction that the optimiser's model gave, so its size is a lower limit. A slab's gap and edges are those of the whole thin slab at its k-points, surface states and underside included, so they aren't the material's own. Where a molecule has no bound empty level, its LUMO is a state of its box. The dipole is the whole cell's, and is positive where its positive end is on top.", "in_order": [{"state": "the surface before the step", "is": "a minimum", "lengths_Å": {"F142–Zr21": 1.91}, "bonded_neighbours_Å": {"Zr21": "F141 1.88, F142 1.91, F114 2.12, F111 2.14, F127 2.17, F110 2.21, F128 2.25", "Zr25": "F143 1.87, F133 2.02, F110 2.03, F119 2.04, F124 2.05, F116 2.12", "F142": "Zr21 1.91"}, "bader_charges_e": {"Zr21": 2.87, "Zr25": 2.88, "F142": -0.69}, "gap_eV": {"r²SCAN+rVV10": 5.56, "HSE06-D3(BJ)": 7.06}, "band_edges_from_the_vacuum_eV": {"r²SCAN+rVV10": {"highest_filled": -10.82, "lowest_empty": -5.26}, "HSE06-D3(BJ)": {"highest_filled": -11.98, "lowest_empty": -4.92}}, "dipole_e_Å": 0.01}, {"state": "the arriving gas", "is": "a molecule of SiBr₄", "lengths_Å": {"Si161–Br163": 2.19}, "bonded_neighbours_Å": {"Si161": "Br164 2.19, Br163 2.19, Br162 2.19, Br165 2.19", "Br163": "Si161 2.19"}, "bader_charges_e": {"Si161": 2.72, "Br163": -0.68}, "homo_lumo_gap_eV": {"r²SCAN+rVV10": 5.37, "HSE06-D3(BJ)": 6.11}}, {"state": "the adsorbed complex", "is": "a minimum off the path, the lowest that was found with the gas whole, which may lie at another site", "energy_eV": -0.58, "lengths_Å": {"Si161–Br163": 2.17, "Br164–Zr25": 3.07, "Br164–Zr32": 3.83}, "bonded_neighbours_Å": {"Zr25": "F143 1.88, F119 2.05, F133 2.06, F110 2.06, F124 2.08, F116 2.09, Br164 3.07", "Zr32": "F150 1.88, F111 2.07, F138 2.08, F135 2.09, F115 2.10, F140 2.14, F137 2.19", "Si161": "Br163 2.17, Br165 2.17, Br162 2.17, Br164 2.27", "Br163": "Si161 2.17", "Br164": "Si161 2.27, Zr25 3.07"}, "bader_charges_e": {"Zr25": 2.87, "Zr32": 2.9, "Si161": 2.72, "Br163": -0.65, "Br164": -0.65, "sum over the atoms from the gas": 0.12}, "gap_eV": {"r²SCAN+rVV10": 3.35, "HSE06-D3(BJ)": 4.25}, "dipole_e_Å": 0.53, "other_bonds_since_the_reactants": "Zr25–Br164 formed"}, {"state": "the path's start", "is": "a minimum", "energy_eV": -0.45, "lengths_Å": {"Br163–Zr25": 2.94, "Si161–F142": 3.69, "Si161–Br163": 2.27, "F142–Zr21": 1.92}}, {"state": "the saddle", "is": "a saddle", "energy_eV": 0.2, "lengths_Å": {"Br163–Zr25": 2.79, "Si161–F142": 1.83, "Si161–Br163": 2.56, "F142–Zr21": 2.12}, "angles_deg": {"Si161–Br163–Zr25": 112, "Br163–Si161–F142": 77, "Zr21–F142–Si161": 150}, "imaginary_wavenumber_per_cm": 32, "bonded_neighbours_Å": {"Zr21": "F141 1.88, F111 2.06, F114 2.08, F110 2.08, F142 2.12, F127 2.13, F128 2.20", "Zr25": "F143 1.88, F119 2.06, F116 2.07, F133 2.08, F110 2.11, F124 2.16, Br163 2.79", "F142": "Si161 1.83, Zr21 2.12", "Si161": "F142 1.83, Br165 2.19, Br162 2.22, Br164 2.25, Br163 2.56", "Br163": "Si161 2.56, Zr25 2.79"}, "bader_charges_e": {"Zr21": 2.9, "Zr25": 2.83, "F142": -0.85, "Si161": 2.71, "Br163": -0.57}, "gap_eV": {"r²SCAN+rVV10": 2.27, "HSE06-D3(BJ)": 3.18}, "dipole_e_Å": 0.03}, {"state": "the path's end", "is": "a minimum", "energy_eV": -0.72, "lengths_Å": {"Br163–Zr25": 2.52, "Si161–F142": 1.65, "Si161–Br163": 3.94, "F142–Zr21": 2.35}, "bonded_neighbours_Å": {"Zr21": "F141 1.89, F110 2.01, F111 2.03, F114 2.06, F127 2.11, F128 2.17, F142 2.35", "Zr25": "F143 1.91, F133 2.11, F116 2.12, F119 2.16, F124 2.17, F110 2.20, Br163 2.52", "F142": "Si161 1.65, Zr21 2.35", "Si161": "F142 1.65, Br164 2.16, Br165 2.16, Br162 2.17", "Br163": "Zr25 2.52"}, "bader_charges_e": {"Zr21": 2.9, "Zr25": 2.77, "F142": -0.87, "Si161": 2.91, "Br163": -0.57}, "gap_eV": {"r²SCAN+rVV10": 2.96, "HSE06-D3(BJ)": 3.87}, "dipole_e_Å": 0.55}, {"state": "the surface after the step", "is": "a minimum", "lengths_Å": {"Br163–Zr25": 2.5}, "bonded_neighbours_Å": {"Zr21": "F141 1.88, F110 1.98, F111 2.01, F114 2.05, F128 2.11, F127 2.11", "Zr25": "F143 1.91, F133 2.09, F124 2.14, F119 2.17, F116 2.17, F110 2.31, Br163 2.50", "Br163": "Zr25 2.50"}, "bader_charges_e": {"Zr21": 2.88, "Zr25": 2.75, "Br163": -0.54}, "gap_eV": {"r²SCAN+rVV10": 2.93, "HSE06-D3(BJ)": 3.85}, "band_edges_from_the_vacuum_eV": {"r²SCAN+rVV10": {"highest_filled": -8.19, "lowest_empty": -5.26}, "HSE06-D3(BJ)": {"highest_filled": -8.76, "lowest_empty": -4.91}}, "dipole_e_Å": 0.01}, {"state": "the leaving gas", "is": "a molecule of SiBr₃F", "lengths_Å": {"Si161–F142": 1.58}, "bonded_neighbours_Å": {"F142": "Si161 1.58", "Si161": "F142 1.58, Br165 2.18, Br162 2.18, Br164 2.18"}, "bader_charges_e": {"F142": -0.86, "Si161": 2.94}, "homo_lumo_gap_eV": {"r²SCAN+rVV10": 5.86, "HSE06-D3(BJ)": 6.57}}]}, "structures": {"about": "Positions in Å of the reacting groups and the atoms that hold them, with the vacuum along +z. The minima and saddles are r²SCAN+rVV10's. The slab is periodic in its plane, so two bonded atoms may be printed a cell apart.", "the path's start": "Zr21 6.02 9.59 17.93; Zr25 2.59 11.86 17.96; F110 4.47 11.02 18.19; F111 6.71 11.48 17.14; F114 7.43 9.15 16.43; F116 3.47 12.87 16.40; F119 0.64 11.61 17.38; F124 2.64 10.38 16.44; F127 4.86 9.26 16.13; F128 7.12 7.67 18.44; F133 1.79 13.75 18.12; F141 6.92 10.16 19.49; F142 4.68 8.40 18.61; F143 2.80 12.17 19.82; Si161 2.41 9.20 21.41; Br162 2.21 7.08 21.85; Br163 1.76 9.34 19.23; Br164 1.02 10.43 22.54; Br165 4.46 9.89 21.63", "the saddle": "Zr21 6.08 9.72 17.92; Zr25 2.59 11.88 17.94; F110 4.54 11.10 18.09; F111 6.73 11.47 17.05; F114 7.37 9.18 16.38; F116 3.49 12.91 16.39; F119 0.64 11.53 17.35; F124 2.72 10.45 16.33; F127 4.75 9.00 16.42; F128 6.77 7.67 18.33; F133 1.60 13.72 17.97; F141 7.33 10.10 19.27; F142 4.70 8.86 19.27; F143 3.06 12.52 19.65; Si161 3.87 8.84 20.91; Br162 5.04 6.99 21.30; Br163 1.99 9.54 19.33; Br164 2.24 8.46 22.40; Br165 4.85 10.68 21.59", "the path's end": "Zr21 6.10 9.67 17.92; Zr25 2.64 11.96 17.94; F110 4.47 10.80 18.25; F111 6.67 11.47 17.15; F114 7.42 9.23 16.40; F116 3.32 12.82 16.12; F119 0.68 11.63 17.09; F124 2.76 10.36 16.48; F127 4.79 8.91 16.46; F128 6.77 7.65 18.32; F133 1.48 13.72 18.14; F141 7.18 10.04 19.43; F142 4.80 8.64 19.59; F143 3.87 13.18 18.74; Si161 4.76 8.51 21.23; Br162 6.51 7.34 21.78; Br163 1.75 10.66 19.90; Br164 2.92 7.47 21.66; Br165 4.88 10.53 22.01"}, "notes_on_the_results": {"doubts": ["This path leaves the surface 0.34 eV above its lowest form, so its reaction energy, and any rise to its products, overstate what the exchange has to cost."]}, "run_times": ["search for a molecule's low forms with the learned potential OrbMol-v2, 2 runs (5 atoms): 10 to 11 s each on 8 vCPUs (AMD EPYC, Intel Xeon).", "search for the step's paths with the learned potential PET-MAD and D3(BJ) (165 atoms): 14,968 s on 16 vCPUs (AMD EPYC).", "r²SCAN+rVV10 relaxation, with the learned potential PET-MAD choosing the steps, 11 runs (160 to 165 atoms): 53 to 329 s each on 16 vCPUs (AMD EPYC, Intel Xeon).", "r²SCAN+rVV10 single point, with a search for lower electronic states, 14 runs (160 to 165 atoms): 111 to 531 s each on 16 vCPUs (AMD EPYC, AMD EPYC 9755, Intel Xeon, Intel Xeon 6975P-C).", "r²SCAN+rVV10 relaxation of a molecule in the DFT code, with the learned potential PET-MAD choosing the steps, 3 runs (5 atoms): 20 to 34 s each on 8 vCPUs (AMD EPYC, Intel Xeon).", "r²SCAN+rVV10 single point of a molecule in the DFT code, with a search for lower electronic states, 5 runs (5 atoms): 25 to 48 s each on 8 vCPUs (AMD EPYC, AMD EPYC 9755, Intel Xeon).", "r²SCAN+rVV10 search for saddles and their ends in the DFT code, with the learned potential PET-MAD choosing the steps (165 atoms): 1,588 s on 16 vCPUs (AMD EPYC).", "rev-vdW-DF2 single point of a molecule in the DFT code, with a search for lower electronic states, 4 runs (5 atoms): 20 to 42 s each on 8 vCPUs (AMD EPYC, Intel Xeon).", "RPBE single point of a molecule in the DFT code, with a search for lower electronic states, 4 runs (5 atoms): 10 to 22 s each on 8 vCPUs (AMD EPYC, Intel Xeon).", "HSE06-D3(BJ) single point of a molecule in the DFT code, with a search for lower electronic states, 2 runs (5 atoms): 27 s each on 8 vCPUs (Intel Xeon).", "ωB97M-V single point of a molecule in the DFT code, with a search for lower electronic states, 2 runs (5 atoms): 99 to 106 s each on 8 vCPUs (Intel Xeon).", "rev-vdW-DF2 single point, with a search for lower electronic states, 2 runs (160 atoms): 52 to 97 s each on 16 vCPUs (AMD EPYC, Intel Xeon).", "RPBE single point, with a search for lower electronic states, 2 runs (160 atoms): 42 to 113 s each on 16 vCPUs (AMD EPYC, Intel Xeon).", "HSE06-D3(BJ) single point, with a search for lower electronic states (160 atoms): 23 s on one H200.", "ωB97M-V single point, with a search for lower electronic states (160 atoms): 59 s on one H200.", "rev-vdW-DF2 single points on 4 structures in the DFT code, with a search for lower electronic states (165 atoms): 1,444 s on 16 vCPUs (Intel Xeon).", "RPBE single points on 4 structures in the DFT code, with a search for lower electronic states (165 atoms): 212 s on 16 vCPUs (AMD EPYC).", "HSE06-D3(BJ) single points on 4 structures in the DFT code, with a search for lower electronic states (165 atoms): 86 s on one H100.", "ωB97M-V single points on 4 structures in the DFT code, with a search for lower electronic states (165 atoms): 246 s on one H100.", "r²SCAN+rVV10 force constants by finite differences in the DFT code, 5 runs (160 to 165 atoms): 599 to 5,208 s each on 16 vCPUs (AMD EPYC, AMD EPYC 9755, Intel Xeon).", "r²SCAN+rVV10 force constants by finite differences in the DFT code, 2 runs (5 atoms): 205 to 298 s each on 8 vCPUs (Intel Xeon).", "search for bound states with the learned potential PET-MAD and D3(BJ) (165 atoms): 448 s on 16 vCPUs (AMD EPYC).", "search for low forms with the learned potential PET-MAD and D3(BJ) (160 atoms): 1,900 s on 16 vCPUs (AMD EPYC).", "HSE06-D3(BJ) single point, with a search for lower electronic states (160 atoms): 789 s on 16 vCPUs (AMD EPYC).", "ωB97M-V single point, with a search for lower electronic states (160 atoms): 4,542 s on 16 vCPUs (Intel Xeon).", "r²SCAN+rVV10 relaxation of a molecule in the DFT code, with the learned potential OrbMol-v2 choosing the steps, 2 runs (5 atoms): 16 to 17 s each on 16 vCPUs (AMD EPYC).", "HSE06-D3(BJ) single point of a molecule in the DFT code, with a search for lower electronic states, 2 runs (5 atoms): 11 s each on one H200.", "ωB97M-V single point of a molecule in the DFT code, with a search for lower electronic states (5 atoms): 17 s on one H100.", "ωB97M-V single point of a molecule in the DFT code, with a search for lower electronic states (5 atoms): 17 s on one H200."]}